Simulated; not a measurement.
{"formula": "Y2Pt3AuSi4", "space_group": "P-4m2", "property": "relaxed structure and formation energy", "method": {"name": "r²SCAN", "program": "dft", "known_error": "On alloys and other crystals with few anions or none in our tests, it missed measured formation enthalpies by 0.05 eV per atom and volumes by 1.5% on average. Its competing phases and elements may have used one too. Put on one zero, their energies agreed within 0.13 meV per atom in nine of ten, but about one magnetic run in fifty ended in another state."}, "notes": ["A learned potential took the relaxation's first steps, and DFT finished it. No distortion of lower symmetry was looked for, except any that an order of spins or orbitals brings, so the crystal may be unstable against one.", "The values with spin–orbit coupling rest on a further run, with no atom moved. All the others leave it out.", "The hull is built from a list of measured and predicted phases of these elements, in the same method. Most of those were relaxed by a learned potential and then loosely by DFT, which in a few left the potential's cell as it was.", "In our tests the cohesive energies of 22 transition metals missed by 0.4 eV per atom on average, and a compound carries its elements' errors in proportion.", "The states at the Fermi level are averaged over about 0.1 eV.", "A label such as Pt1 counts that element's sites, in the structure's order.", "The formation energy is relative to hcp Y (ferromagnetic in r²SCAN, unlike the real metal; the moments lower that metal by about 40 meV per Y atom), fcc Pt, fcc Au and diamond Si.", "Our list of phases has no other structure of this formula, so none was compared."], "structure": {"cell": {"a": 4.206, "c": 9.87}, "sites": [["Y", "2g", 0, 0.5, 0.2544], ["Pt", "1a", 0, 0, 0], ["Pt", "2g", 0, 0.5, 0.6207], ["Au", "1b", 0.5, 0.5, 0], ["Si", "1c", 0.5, 0.5, 0.5], ["Si", "1d", 0, 0, 0.5], ["Si", "2g", 0, 0.5, 0.8609]], "relaxed_in": "r²SCAN", "before_relaxation": {"source": "a calculated one from the Alexandria database", "space_group": "P-4m2", "cell": {"a": 4.231, "c": 9.908}, "sites": [["Y", "2g", 0, 0.5, 0.2545], ["Pt", "1a", 0, 0, 0], ["Pt", "2g", 0, 0.5, 0.6202], ["Au", "1b", 0.5, 0.5, 0], ["Si", "1c", 0.5, 0.5, 0.5], ["Si", "1d", 0, 0, 0.5], ["Si", "2g", 0, 0.5, 0.8602]]}}, "values": {"formation_energy_eV_per_atom": -1.042, "energy_above_hull_meV_per_atom": 0, "cohesive_energy_eV_per_atom": 5.78, "band_gap_eV": 0.0, "states_at_fermi_level_per_eV_per_atom": 0.35, "unenhanced_sommerfeld_coefficient_mJ_per_K2_per_mol_of_atoms": 0.83, "density_g_per_cm3": 10.2, "volume_Å3_per_atom": 17.46, "magnetic_order": "none", "formation_energy_with_spin_orbit_eV_per_atom": -1.042, "band_gap_with_spin_orbit_eV": 0.0, "states_at_fermi_level_with_spin_orbit_per_eV_per_atom": 0.36, "dimensions_of_bonding": 3, "is_polar": false, "nearest_neighbours_Å": {"Pt–Si": 2.37, "Au–Si": 2.51, "Y–Si": 3.18}, "neighbours": {"Y": "8 Si (4 at 3.18 and 4 at 3.21 Å), 6 Pt (4 at 3.22 and 2 at 3.27 Å) and 2 Au at 3.27 Å", "Pt1": "4 Si at 2.51 Å, 4 Au at 2.97 Å and 4 Y at 3.27 Å", "Pt2": "5 Si (1 at 2.37 and 4 at 2.42 Å) and 4 Y at 3.22 Å", "Au": "4 Si at 2.51 Å, 4 Pt at 2.97 Å and 4 Y at 3.27 Å", "Si1 and Si2": "4 Pt at 2.42 Å, 4 Si at 2.97 Å and 4 Y at 3.21 Å", "Si3": "3 Pt (1 at 2.37 and 2 at 2.51 Å), 2 Au at 2.51 Å and 4 Y at 3.18 Å"}, "shortest_distances_of_other_pairs_Å": {"Pt–Pt": 3.81}, "lowest_mixture_of_other_formulas": [{"formula": "YPt2Si2", "space_group": "P4/nmm", "share_of_atoms": 0.562, "formation_energy_eV_per_atom": -1.167, "structure_is_from": "the Materials Project"}, {"formula": "Y2Pt3Si5", "space_group": "Ibam", "share_of_atoms": 0.25, "formation_energy_eV_per_atom": -1.024, "structure_is_by_analogy": true}, {"formula": "Y2Au6Si3", "space_group": "P-62m", "share_of_atoms": 0.138, "formation_energy_eV_per_atom": -0.58, "structure_is_from": "Alexandria"}, {"formula": "YAu2Si", "space_group": "Pnma", "share_of_atoms": 0.05, "formation_energy_eV_per_atom": -0.753, "structure_is_by_analogy": true}], "energy_above_that_mixture_meV_per_atom": -12}, "notes_on_the_results": {"notes": ["The relaxed crystal is itself among the listed phases, one from Alexandria.", "No lower state came from starting with parallel spins."]}, "run_times": {"relaxation_and_ground_state": ["The learned potential PET-MAD, first guess at the structure, which DFT may not use (10 atoms): 11 s on 4 vCPUs (Intel Xeon).", "r²SCAN single point, 5 runs (10 atoms): from 13 s (196 k-points, light settings) to 19 s (196 k-points, spin-polarised, light settings) on 4 vCPUs (AMD EPYC), summing to 86 s.", "r²SCAN relaxation (10 atoms, 256 k-points, 5 steps): 11 s on 16 vCPUs (AMD EPYC).", "r²SCAN single point with band energies (10 atoms, 256 k-points, bands at 126 k-points): 10 s on 16 vCPUs (AMD EPYC).", "r²SCAN single point with density of states (10 atoms, 147 k-points, 1,176-point k-mesh for the density of states): 24 s on 4 vCPUs (AMD EPYC).", "r²SCAN+SOC single point with density of states (10 atoms, 147 k-points, 1,176-point k-mesh for the density of states): 37 s on 16 vCPUs (AMD EPYC).", "Together these used 24 vCPU-minutes."]}}